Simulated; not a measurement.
{"film": "amorphous SiBCN with 8% H", "guest": "Rh", "method": "Plane-wave PAW DFT in our DFT code, at Γ, in fixed periodic cells with one added atom of the guest. Many starts were proposed by a learned potential, and r²SCAN found every structure here, with a cutoff of 330 eV, coarse grids and a held total spin. Energies are single points at those structures, with a free spin and the program's search for lower electronic states, in r²SCAN, r²SCAN+rVV10 and PBEsol at 570 eV, and in HSE06 and DD-PBE0 at 510 eV. (The cutoffs are smooth, and the program's warnings quote their upper ends, 10% higher.) Another method may prefer another site, spin or path than r²SCAN's. DD-PBE0 is PBE0 with 1/ε∞ of exact exchange, here 0.27. A full shell with a wide gap was tested for a magnetic state only in r²SCAN. There is no spin–orbit coupling, and no thermal or zero-point term. A cell's highest filled and lowest empty Kohn–Sham levels are given where they lie at the guest, shifted for its images, which can put them outside the gap.", "cells": "The film is modelled by 5 periodic cells, with no surface, which were chosen from 12 for a low energy and a wide gap. Each was built from chosen groups, with no dangling bond, by Wooten, Winer and Weaire's bond switching on our own rough springs, at a chosen 2.3 g/cm³, so its chemistry is assumed, and a deposited film has more defects. The learned potential PET-MAD-S 1.6 then relaxed each, with or without a brief anneal, and kept whichever of 20 or more local disturbances lowered it, and r²SCAN+rVV10 relaxed it to zero stress. This record uses 3 of them. Once relaxed, the first has a threefold Si, a twofold B and two threefold C, and the second a twofold N.", "check_against_measurements": "We found no measured energy of solution or charge level to check these against. Ten ions' bonds in silica, two silicate glasses and As₂Se₃ were a mean of 3.7% from those in X-ray absorption, and mostly too long, which missed our mark of 3%. The measured ions have compensating charges nearby, which these lack, and six are in a glass of another composition.", "known_errors": "Cells scatter by a median 0.14 eV, and in 10 trials another seed's first search moved the stablest energy by a mean of 0.15 eV (each about 6% of a typical one), and at worst by 0.65 eV. In cells four times as large, 9 energies at charge +1 moved by a mean of 0.02 eV (about 1%), 16 at +2 by 0.10 eV (2%), and 10 at higher charges by 0.25 eV (5%), and at worst by 0.53 eV. About a tenth of charged sites have a potential that is centred away from the guest, and can be further off. VASP's r²SCAN, at the same structures, differed from 21 energies of solution by a mean of 0.04 eV (1.5%). A search twice as hard found a site over 0.1 eV lower for 16 of 81 charges, and ended that much higher for 3. Real films have rarer and deeper sites, and other defects, than a few small cells do, and their density may differ.", "film_alone": {"atoms_in_a_cell": {"Si": 28, "B": 24, "N": 54, "C": 8, "H": 10}, "density_g_per_cm3": 2.4, "r²SCAN_permittivity_at_Γ_as_a_median_of_three_cells": {"static": 6.78, "optical": 3.76}, "gap_at_Γ_eV": {"r²SCAN": 2.57, "r²SCAN+rVV10": 2.55, "PBEsol": 2.1, "HSE06": 3.32, "DD-PBE0": 4.23}, "flaws_summed_over_these_cells": {"Si with 3 bonds": 1, "Si with 5 bonds": 1, "B with 2 bonds": 1, "N with 4 bonds": 4, "C with 3 bonds": 2, "N with 2 bonds": 1, "B with 4 bonds": 2}}, "definitions": "An energy of solution is that of moving one atom from its own crystal (fcc Rh, relaxed in each semilocal method on a dense mesh), or from the vacuum, to the lowest site found in a cell. Any electrons go to or from the middle of that method's gap. A real contact sets another Fermi level, and each eV higher adds the charge × 1 eV, so a negative energy needn't mean that the metal dissolves. A charge is the whole cell's, and needn't be the guest's oxidation state. Its images are corrected by Kumagai and Oba's scheme. Charges from −1 to +3 were tried. A learned potential relaxed over 100 starts in a cell, in its voids and its bonds, and at each charge r²SCAN relaxed the lowest few and some others. In cell 3 r²SCAN also started from low sites found there for Ir. The guest replaces no atom, so a slow reaction with the film could end lower. A charge has values only if r²SCAN leaves no loose electron, hole or spin in the film in at least half of the cells, though the film's own bonds may take up or give a pair of electrons. A level under 0 or over the gap lies in a band. Two of the film's atoms count as bonded up to 0.33 Å over their covalent radii's sum, unless both are Si, Ge, B or P and they share two or more N, O or C neighbours. A bond is listed as broken or made only if their distance also changes by over 0.5 Å, and a metal's contacts with metals, Si or Ge aren't listed.", "stablest_charge_at_mid-gap": {"r²SCAN": "−1", "r²SCAN+rVV10": "−1", "PBEsol": "−1", "HSE06": "−1", "DD-PBE0": "−1"}, "its_mean_energy_of_solution_eV": {"from_its_crystal": {"r²SCAN+rVV10": -0.86, "PBEsol": -0.79}, "from_the_free_atom": {"r²SCAN": -6.28, "r²SCAN+rVV10": -6.65, "PBEsol": -7.46, "HSE06": -5.48, "DD-PBE0": -5.37}}, "references'_moments_μB": {"the_free_atom": 3.0}, "mean_charge_levels_over_the_valence_edge_eV": {"r²SCAN": {"+1/0": 0.66, "0/−1": 1.19}, "r²SCAN+rVV10": {"+1/0": 0.64, "0/−1": 1.2}, "PBEsol": {"+1/0": 0.53, "0/−1": 1.03}, "HSE06": {"+1/0": 1.41, "0/−1": 1.64}, "DD-PBE0": {"+1/0": 1.91, "0/−1": 2.1}}, "methods_agree_on": {"the_stablest_charge": true, "the_sign_from_its_crystal": true, "the_sign_from_the_free_atom": true}, "by_charge": {"−1": {"mean_from_its_crystal_eV": {"r²SCAN+rVV10": -0.86, "PBEsol": -0.79}, "mean_from_the_free_atom_eV": {"r²SCAN": -6.28, "r²SCAN+rVV10": -6.65, "PBEsol": -7.46, "HSE06": -5.48, "DD-PBE0": -5.37}, "r²SCAN_lowest_sites": {"cell 1": {"from_its_crystal_eV": -0.64, "charge_correction_in_that_eV": 0.32, "film's_bonds_changed": {"broken": {"Si–N": 2, "B–C": 1}, "made": {"Si–N": 1, "B–B": 1, "B–N": 1, "C–N": 1}}, "neighbours_Å": "C 2.04, B 2.19, Si 2.30, N 2.31, Si 2.34", "guest's_Bader_charge_e": -0.63, "cell's_moment_μB": 0, "lowest_empty_level": {"over_the_film's_valence_edge_eV": 2.89, "share_on_the_guest": 0.22}, "atoms_within_3.6_Å_of_the_guest_xyz": "C 0.91 1.37 1.22; B -0.64 -2.02 0.55; Si -1.60 1.11 -1.22; N -0.90 -1.93 -0.88; Si 1.71 0.17 -1.58; N 1.61 -1.53 -1.83; Si -0.59 1.59 2.36; B 0.86 -2.73 0.96; N 2.20 -1.92 0.94; N 1.06 2.80 0.71; B -1.24 -0.96 2.65; Si 2.75 0.98 1.02; N 2.91 1.07 -0.70; Si 0.43 -2.75 -1.58; N -1.83 0.39 2.61; C -1.64 -2.21 1.77; Si -0.40 3.30 -0.05; N -0.99 2.75 -1.58; C -2.11 0.01 -2.58; N -3.02 1.42 -0.16; Si -2.34 -1.61 -1.79; N -1.48 2.76 1.25"}, "cell 2": {"from_its_crystal_eV": -0.18, "charge_correction_in_that_eV": 0.18, "film's_bonds_changed": {"broken": {"Si–N": 2, "B–C": 1, "B–N": 2}, "made": {"Si–N": 2, "B–N": 3}}, "neighbours_Å": "B 1.92, N 2.09, Si 2.31, N 2.53", "guest's_Bader_charge_e": -0.34, "cell's_moment_μB": 0, "atoms_within_3.6_Å_of_the_guest_xyz": "B -0.06 1.86 -0.44; N -0.14 -0.37 2.05; N -0.14 1.33 -1.74; Si 2.17 0.78 0.08; B 1.29 -0.36 2.03; N -1.07 -2.27 0.31; H -1.84 1.20 -1.88; Si 0.84 0.41 -2.76; Si 0.06 -2.23 1.98; N -0.04 3.03 0.37; N 2.18 0.84 1.98; N 2.38 0.27 -1.93; N 1.04 -2.99 -0.77; N 1.75 -1.69 2.18; N 0.42 -1.27 -3.03; Si -0.99 0.66 3.10; C 3.23 -0.77 0.03; B -0.42 -3.24 -0.57; B 2.90 -1.00 -1.44; N -2.36 1.23 2.14; B -3.12 0.17 1.51"}, "cell 3": {"charge_correction_in_that_eV": 0.23, "film's_bonds_changed": {"broken": {"Si–N": 6, "Si–C": 1, "B–C": 2, "B–N": 4, "N–H": 1}, "made": {"Si–N": 6, "B–N": 7, "B–C": 1, "N–H": 1}}, "neighbours_Å": "B 2.24, Si 2.26, Si 2.27, N 2.33, N 2.34, Si 2.60", "guest's_Bader_charge_e": -0.76, "cell's_moment_μB": 2.0, "guest's_Hirshfeld_moment_μB": 0.12, "lowest_empty_level": {"over_the_film's_valence_edge_eV": 1.81, "share_on_the_guest": 0.11}, "atoms_within_3.6_Å_of_the_guest_xyz": "B 1.90 0.12 1.19; Si -1.56 0.27 1.62; Si 0.60 2.07 0.72; N 0.56 -0.35 -2.23; N -1.54 -0.87 -1.52; Si 0.01 -2.07 -1.57; B -0.81 -0.01 -2.52; N 1.73 1.37 1.96; N -0.41 -2.94 -0.07; H 0.03 1.35 2.88; B -2.80 -1.34 -0.97; N 1.74 -2.44 -1.31; C 1.31 2.98 -0.65; N 3.10 -0.77 1.00; Si 3.03 -1.52 -0.64; N -0.99 1.32 3.03; N -2.75 1.72 1.33; N -0.70 3.23 1.24; H 0.35 -3.56 0.19"}}}, "0": {"mean_from_its_crystal_eV": {"r²SCAN+rVV10": -0.79, "PBEsol": -0.77}, "mean_from_the_free_atom_eV": {"r²SCAN": -6.19, "r²SCAN+rVV10": -6.58, "PBEsol": -7.44, "HSE06": -5.46, "DD-PBE0": -5.36}, "r²SCAN_lowest_sites": {"cell 1": {"from_its_crystal_eV": -0.77, "film's_bonds_changed": {"broken": {"Si–N": 2, "B–C": 1}, "made": {"Si–N": 1, "B–B": 1, "B–N": 1, "C–N": 1}}, "neighbours_Å": "C 2.04, B 2.16, N 2.33, Si 2.34, Si 2.36", "guest's_Bader_charge_e": -0.57, "cell's_moment_μB": 1.0, "guest's_Hirshfeld_moment_μB": 0.1, "atoms_within_3.6_Å_of_the_guest_xyz": "C 0.89 1.39 1.20; B -0.77 -1.96 0.48; N -0.92 -1.93 -0.93; Si -1.64 1.11 -1.24; Si 1.69 0.19 -1.64; N 1.59 -1.52 -1.86; Si -0.63 1.61 2.34; N 2.15 -1.95 0.92; Si 2.72 1.02 0.98; B -1.27 -0.94 2.63; N 1.04 2.81 0.69; B 0.95 -2.83 0.96; N 2.88 1.09 -0.74; Si 0.41 -2.73 -1.63; N -1.87 0.40 2.58; C -1.67 -2.20 1.73; N -1.00 2.74 -1.59; Si -0.43 3.31 -0.07; C -2.13 0.01 -2.61; N -3.05 1.42 -0.18; N -1.50 2.77 1.22; Si -2.38 -1.60 -1.83"}, "cell 2": {"from_its_crystal_eV": -0.11, "film's_bonds_changed": {"broken": {"Si–N": 2, "B–C": 1, "B–N": 2}, "made": {"Si–N": 2, "B–N": 3}}, "neighbours_Å": "B 1.92, N 2.09, Si 2.30, N 2.54", "guest's_Bader_charge_e": -0.33, "cell's_moment_μB": 1.0, "highest_filled_level": {"over_the_film's_valence_edge_eV": 0.37, "share_on_the_guest": 0.65}, "atoms_within_3.6_Å_of_the_guest_xyz": "B -0.07 1.86 -0.43; N -0.14 -0.37 2.05; N -0.13 1.34 -1.74; Si 2.17 0.78 0.05; B 1.29 -0.36 2.02; N -1.06 -2.28 0.33; H -1.83 1.20 -1.87; Si 0.84 0.41 -2.76; Si 0.06 -2.24 1.98; N -0.05 3.02 0.39; N 2.18 0.84 1.99; N 2.38 0.28 -1.94; N 1.75 -1.69 2.17; N 1.04 -3.00 -0.75; N 0.41 -1.27 -3.02; Si -1.00 0.66 3.08; C 3.23 -0.77 0.03; B -0.41 -3.26 -0.55; B 2.90 -1.00 -1.45; N -2.36 1.23 2.13; B -3.13 0.16 1.51"}, "cell 3": {"film's_bonds_changed": {"broken": {"Si–N": 6, "Si–C": 1, "B–C": 2, "B–N": 4, "N–H": 1}, "made": {"Si–N": 7, "B–N": 7, "B–C": 1, "N–H": 1}}, "neighbours_Å": "N 2.19, C 2.23, N 2.35, B 2.37, Si 2.44", "guest's_Bader_charge_e": 0.09, "cell's_moment_μB": 1.0, "guest's_Hirshfeld_moment_μB": 0.12, "highest_filled_level": {"over_the_film's_valence_edge_eV": 0.23, "share_on_the_guest": 0.29}, "lowest_empty_level": {"over_the_film's_valence_edge_eV": 1.36, "share_on_the_guest": 0.41}, "atoms_within_3.6_Å_of_the_guest_xyz": "N 0.52 -0.74 -2.00; C 0.85 2.01 -0.42; N -1.56 -1.29 -1.21; B 1.90 -0.23 1.39; Si -1.62 -0.05 1.82; B -0.87 -0.46 -2.29; Si 0.78 2.19 1.35; Si -0.07 -2.50 -1.22; N 1.65 0.91 2.26; H -0.04 0.92 3.16; B -2.86 -1.77 -0.68; N -0.47 -3.39 0.26; N 1.65 -2.85 -0.99; N -0.78 2.96 1.65; N 3.04 -1.15 1.24; Si 2.07 -0.46 -2.77; N -2.82 1.35 1.64; N 3.19 -0.55 -1.42; Si 2.98 -1.95 -0.38; N -1.05 0.91 3.30"}}}, "+1": {"mean_from_its_crystal_eV": {"r²SCAN": -0.16, "r²SCAN+rVV10": -0.15, "PBEsol": -0.24}, "mean_from_the_free_atom_eV": {"r²SCAN": -5.57, "r²SCAN+rVV10": -5.94, "PBEsol": -6.91, "HSE06": -5.21, "DD-PBE0": -5.14}, "r²SCAN_lowest_sites": {"cell 1": {"from_its_crystal_eV": -1.29, "charge_correction_in_that_eV": 0.1, "film's_bonds_changed": {"broken": {"Si–N": 2, "B–C": 2}, "made": {"Si–N": 1, "B–N": 3, "C–N": 1}}, "neighbours_Å": "C 2.03, Si 2.32, N 2.32, Si 2.35, B 2.46", "guest's_Bader_charge_e": -0.56, "cell's_moment_μB": 0, "lowest_empty_level": {"over_the_film's_valence_edge_eV": 1.89, "share_on_the_guest": 0.23}}, "cell 2": {"from_its_crystal_eV": 1.22, "charge_correction_in_that_eV": 0.27, "film's_bonds_changed": {"broken": {"Si–N": 1, "B–C": 1, "B–N": 2}, "made": {"Si–N": 1, "B–N": 3}}, "neighbours_Å": "B 1.96, N 2.15, B 2.16, N 2.45", "guest's_Bader_charge_e": 0.23, "cell's_moment_μB": 0.0, "guest's_Hirshfeld_moment_μB": 0.77, "highest_filled_level": {"over_the_film's_valence_edge_eV": -0.31, "share_on_the_guest": 0.42}, "atoms_within_3.6_Å_of_the_guest_xyz": "B 1.12 1.58 -0.29; N 1.10 -0.44 1.79; B -1.75 -0.06 1.27; N 0.17 -2.43 0.19; N -1.04 1.09 1.94; N 2.10 0.94 -1.14; N -1.34 0.83 -2.29; H -1.20 -0.16 -2.51; N -2.80 0.52 0.32; Si 0.32 0.53 2.94; N 1.30 2.75 0.45; B 2.53 -0.44 1.77; Si 1.32 -2.35 1.77; C -1.96 -1.52 2.06; Si -2.72 1.20 -1.28; Si -1.27 -3.01 0.93; B -1.60 2.43 1.92; B 0.86 -3.40 -0.69"}, "cell 3": {"from_its_crystal_eV": -0.41, "charge_correction_in_that_eV": 0.09, "film's_bonds_changed": {"broken": {"Si–N": 6, "B–C": 2, "B–N": 3, "N–H": 1}, "made": {"Si–N": 5, "B–N": 7, "N–H": 1, "C–N": 1}}, "neighbours_Å": "N 2.14, N 2.17, B 2.25, Si 2.33, Si 2.39, C 2.51", "guest's_Bader_charge_e": -0.17, "cell's_moment_μB": 0, "highest_filled_level": {"over_the_film's_valence_edge_eV": -0.2, "share_on_the_guest": 0.71}, "lowest_empty_level": {"over_the_film's_valence_edge_eV": 1.45, "share_on_the_guest": 0.38}}}}}, "charges_with_no_value": {"+2": "In r²SCAN a hole lies in the film, or in a new bond between its anions, in most or all of the cells.", "+3": "In r²SCAN a hole lies in the film, or in a new bond between its anions, in most or all of the cells."}, "doubts": ["Some of these results are doubtful; see the notes after them."], "notes_on_the_results": {"doubts": ["No lower charge than the stablest was tried.", "At charge −1 in cell 1, the guest binds to or undoes a flaw of the cell's own (B with 2 bonds, C with 3 bonds, N with 4 bonds, Si with 3 bonds, Si with 5 bonds), which may hold some of the charge, and may be rarer in a real film.", "At charge −1 in cell 1, a site that was lower only by the film's own settling was passed over.", "At charge −1 in cell 2, the guest binds to or undoes a flaw of the cell's own (N with 2 bonds), which may hold some of the charge, and may be rarer in a real film.", "At charge −1 in cell 2, the film ends 1.19 eV lower in r²SCAN once the guest is taken out again, and that gain isn't counted.", "At charge −1 in cell 3, the guest binds to or undoes a flaw of the cell's own (B with 4 bonds, N with 4 bonds), which may hold some of the charge, and may be rarer in a real film.", "At charge −1 in cell 3, the film is close to its structure at another charge, which ends 0.82 eV lower in r²SCAN once the guest is taken out, and that gain isn't counted here either.", "At charge −1, the cells' sites rank quite differently in PBEsol, HSE06 and DD-PBE0 than in r²SCAN, so the mean there is probably too high, and its levels unsure.", "At charge 0 in cell 1, the guest binds to or undoes a flaw of the cell's own (B with 2 bonds, C with 3 bonds, N with 4 bonds, Si with 3 bonds, Si with 5 bonds), which may hold some of the charge, and may be rarer in a real film.", "At charge 0 in cell 1, a site that was lower only by the film's own settling was passed over.", "At charge 0 in cell 2, in PBEsol, a hole lies in the film, or in a new bond between its anions.", "At charge 0 in cell 2, in r²SCAN, r²SCAN+rVV10, HSE06 and DD-PBE0, much of the spin lies in the film, away from the guest.", "At charge 0 in cell 2, the guest binds to or undoes a flaw of the cell's own (N with 2 bonds), which may hold some of the charge, and may be rarer in a real film.", "At charge 0 in cell 2, the film ends 1.19 eV lower in r²SCAN once the guest is taken out again, and that gain isn't counted.", "At charge 0 in cell 3, the guest binds to or undoes a flaw of the cell's own (B with 4 bonds, N with 4 bonds), which may hold some of the charge, and may be rarer in a real film.", "At charge 0 in cell 3, a site that was lower only by the film's own settling was passed over.", "At charge 0 in cell 3, the film ends 0.82 eV lower in r²SCAN once the guest is taken out again, and that gain isn't counted.", "At charge 0, the cells' sites rank quite differently in PBEsol than in r²SCAN, so the mean there is probably too high, and its levels unsure.", "At charge +1 in cell 1, the guest binds to or undoes a flaw of the cell's own (B with 2 bonds, C with 3 bonds, Si with 3 bonds), which may hold some of the charge, and may be rarer in a real film.", "At charge +1 in cell 2, in PBEsol, a hole lies in the film, or in a new bond between its anions.", "At charge +1 in cell 2, in r²SCAN, r²SCAN+rVV10, HSE06 and DD-PBE0, much of the spin lies in the film, away from the guest.", "At charge +1 in cell 2, the state in r²SCAN, r²SCAN+rVV10 and PBEsol has a moment of about 0 μB, but the structure was found with 2.", "At charge +1 in cell 2, the program questions the state or energy in r²SCAN, r²SCAN+rVV10 and PBEsol (cancelled_moments).", "At charge +1 in cell 2, the guest binds to or undoes a flaw of the cell's own (N with 2 bonds), which may hold some of the charge, and may be rarer in a real film.", "At charge +1 in cell 2, the film ends 1.62 eV lower in r²SCAN once the guest is taken out again, and that gain isn't counted.", "At charge +1 in cell 3, the guest binds to or undoes a flaw of the cell's own (B with 4 bonds, N with 4 bonds), which may hold some of the charge, and may be rarer in a real film.", "At charge +1 in cell 3, a site that was lower only by the film's own settling was passed over.", "At charge +1 in cell 3, the film ends 1.15 eV lower in r²SCAN once the guest is taken out again, and that gain isn't counted.", "At charge +1, the cells' sites rank quite differently in PBEsol than in r²SCAN, so the mean there is probably too high, and its levels unsure."]}, "run_times": ["the guest's starting places, by geometry alone, 3 runs: 13 to 16 s each on 4 vCPUs (AMD EPYC).", "relaxations with a learned potential, and not DFT, 30 runs (125 atoms): 4 to 30 s each on one shared H100.", "relaxations at each charge, in r²SCAN at the searches' cutoff, in our DFT code, 3 runs (125 atoms): 1,967 to 3,747 s each on 16 vCPUs (AMD EPYC, Intel Xeon).", "relaxations at each charge, in r²SCAN at the searches' cutoff, in our DFT code, 9 runs (125 atoms): 247 to 3,443 s each on 4 vCPUs (AMD EPYC 9755, Intel Xeon).", "single points in r²SCAN, then r²SCAN+rVV10, then PBEsol, with the search for lower states, in our DFT code, 15 runs (124 to 125 atoms): 41 to 1,313 s each on 8 vCPUs (AMD EPYC, AMD EPYC 9755, Intel Xeon).", "single points in HSE06, then DD-PBE0, with the search for lower states, in our DFT code, 3 runs (124 atoms): 13 to 15 s each on one H200.", "relaxations of the film with the guest taken out, in r²SCAN at the searches' cutoff, in our DFT code, 16 runs (124 atoms): 57 to 459 s each on 4 vCPUs (AMD EPYC, AMD EPYC 9755).", "single points in r²SCAN, with the search for lower states, in our DFT code, 16 runs (124 atoms): 44 to 465 s each on 8 vCPUs (AMD EPYC 9755).", "single points in HSE06, then DD-PBE0, with the search for lower states, in our DFT code, 12 runs (125 atoms): 29 to 54 s each on one H100.", "the free atom in r²SCAN, in our DFT code (1 atoms): 34 s on 8 vCPUs (AMD EPYC).", "the free atom in r²SCAN+rVV10, in our DFT code (1 atoms): 91 s on 8 vCPUs (Intel Xeon).", "the free atom in PBEsol, in our DFT code (1 atoms): 21 s on 8 vCPUs (AMD EPYC).", "the free atom in HSE06, in our DFT code (1 atoms): 59 s on 8 vCPUs (Intel Xeon).", "the free atom in DD-PBE0, in our DFT code (1 atoms): 44 s on 8 vCPUs (AMD EPYC).", "the guest's own crystal, relaxed in r²SCAN, in our DFT code (1 atoms): 12 s on 8 vCPUs (AMD EPYC).", "the guest's own crystal, relaxed in r²SCAN+rVV10, in our DFT code (1 atoms): 25 s on 8 vCPUs (Intel Xeon).", "the guest's own crystal, relaxed in PBEsol, in our DFT code (1 atoms): 13 s on 8 vCPUs (AMD EPYC)."]}